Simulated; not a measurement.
{"step": "AlCl3* → AlCl2* + Cl*", "covered_by": "Al*, 16 in the cell, or 14.9 a nm²", "face": "RuAl(100)", "about": "Part of a network of reactions for the thermal atomic layer deposition of RuAl on itself. The slab was cut from the crystal at rev-vdW-DF2's lattice (a = 2.993 Å), and is 8.8 Å thick, with its lowest 57% of atoms held and Al outermost. In rev-vdW-DF2 it had the lowest surface energy of 8 endings of 5 low-index faces that aren't polar, each in its smallest cell, at chemical potentials midway between those of the film's equilibria with its two neighbouring solids. In rev-vdW-DF2's tests of this slab with Cl, CO and an adatom, a finer k-mesh than the energies' moved an energy of adsorption by up to 0.02 eV (0.9%), a wider cell (where the site was the same) by 0.02 eV (0.9%), and more held layers by 0.02 eV (1.2%), where the percentages are of those energies' mean size.", "method": "Plane-wave PAW DFT in our DFT code. rev-vdW-DF2 made the structures and vibrations, from starts that learned potentials proposed, and r²SCAN+rVV10, optB88-vdW and RPBE are single points on those structures. optB88-vdW is close kin to rev-vdW-DF2, so their agreement shows little. RPBE has no dispersion, so it binds large fragments too weakly, to the slab and to each other. A star marks what is adsorbed. Energies are electronic, with no zero-point energy unless they say so. PET-MAD ran with D3 dispersion. The slab is Al48Ru36, with its lowest 48 atoms held, in a cell of 1.07 nm² by 30 Å, with a dipole correction. Its k-mesh is 2×2 shifted for structures and 3×3 for energies, which are extrapolated from a Gaussian smearing of 0.2 eV. Each energy had a search for lower electronic states. rev-vdW-DF2's also tested for a magnet, and the other methods have spin only where it found one. In a bond or a structure the slab's atoms are marked (s) and the layer's (l), and z is from the slab's highest atom under the layer alone. Atoms count as bonded within 1.22 times the sum of their covalent radii plus 0.1 Å, and hollows of different stacking aren't told apart. Wavenumbers are with the slab held still, so by the reduced mass the stretch of a bond to one of its atoms is too low, by up to about half where that atom is much the lighter. The layer is held still too, so the stretch of a heavy atom's bond to one of its light atoms can be several times too low. The layer serves as the surface. Its atoms stay near their places in the lowest arrangement found in which all touch the slab, and none of the slab's moves by over about 1.8 Å. Each energy is taken against that layer alone. Whatever the equation names is added to the whole layer. Whether such a layer would form, or last at a process's temperature, isn't tested here. Each reactant and product is at its lowest found, in a cell of its own with the whole layer.", "the_layer_alone_in_rev-vdW-DF2": {"copies_by_their_bonds": {"Al to 4 Al and 1 Ru": 8, "Al to 4 Al": 4, "no bond to the slab": 4}, "contacts_of_bonding_length_between_copies": {"Al–Al": 40}}, "search": "The learned potential PET-MAD began 18 scans and 40 guesses with the bonds half made, and refined the lowest. DFT tried 3 of its lowest paths, and a lower one may exist. Moves between sites are taken to be faster than the step.", "known_errors": ["Against 15 barriers of small molecules on Ru, Rh, Ir and NiAl, derived from measurements (three are those of functionals that match molecular beams, one of them RPBE), the mean absolute error was 0.41 eV (46% of the mean size) in rev-vdW-DF2, 0.50 (55%) in r²SCAN+rVV10, 0.35 (39%) in optB88-vdW and 0.16 (18%) in RPBE. On average rev-vdW-DF2 put the 7 from the gas 0.56 eV (77%) too low, the 5 splittings on the surface 0.29 eV (31%) too low and the 3 recombinations 0.28 eV (22%) too high. In rev-vdW-DF2, 29 differences between them of over 0.2 eV (0.87 on average) were 58% off, and 86% had the right sign. So rev-vdW-DF2 missed our pass mark (0.2 eV and 25%, with differences under 50% off and 85% right in sign). RPBE met it. Trends between faces are barely tested. No measured case had a halogen, a precursor or a large ligand, or was on Mo or a silicide.", "In all 26 whole reactions that were checked against tabulated enthalpies (of metal halides, carbonyls and RuO₄), all four methods put the way from the gaseous precursor to the film too far uphill, by a mean 1.6 to 1.9 eV a molecule (47% to 57% of the mean size). Their spread doesn't show this error, and how it's shared among the steps is unknown.", "That check is of clean faces. Among spectators only two values were checked, water's binding among O on Ru and CO's barrier to burning among O on Rh (with 0.44 of a layer, against the measured 0.5), and the mean absolute error was 0.18 eV (20% of the mean size) in rev-vdW-DF2, 0.33 (37%) in r²SCAN+rVV10, 0.18 (21%) in optB88-vdW and 0.27 (30%) in RPBE. These are too few for a pass.", "A lower arrangement may exist. A fragment that is no step's reactant has seldom had such a start.", "Of 161 random states and tops on covered faces, a search twice as long from another seed found one lower by over 0.1 eV for 29 (18%), by 1.12 eV at most, and only a higher one for 25. It found one for 1 of the 2 that had none.", "In 14 random cases with no spin in the narrower cells, VASP's r²SCAN+rVV10 gave the saddles' heights over their two ends within 0.008 eV of this program's on average (1.0% of their mean size), and 0.04 eV at worst."], "outcome": "The top is a saddle that was converged on DFT's forces, with a negative curvature along its mode. DFT relaxations from its two sides gave the structures before and after it. Those could stop at 0.05 eV/Å, so either may be a shelf and no true minimum.", "top_above_the_reactants_eV": {"covered": {"rev-vdW-DF2": 0.33, "r²SCAN+rVV10": 0.45, "optB88-vdW": 0.31, "RPBE": 0.27, "range": "0.18 eV, 53% of their mean size (0.14 eV without RPBE)"}, "clean": {"rev-vdW-DF2": 0.57, "r²SCAN+rVV10": 0.69, "optB88-vdW": 0.54, "RPBE": 0.51}}, "top_above_the_free_molecule_eV": {"covered": {"rev-vdW-DF2": -1.19, "r²SCAN+rVV10": -1.28, "optB88-vdW": -1.28, "RPBE": -0.52, "range": "0.76 eV, 71% of their mean size (0.09 eV without RPBE)", "signs": "agree"}, "clean": {"rev-vdW-DF2": -1.98, "r²SCAN+rVV10": -1.97, "optB88-vdW": -2.03, "RPBE": -1.16}}, "rise_of_the_top_from_the_clean_face_eV": {"rev-vdW-DF2": 0.78, "r²SCAN+rVV10": 0.69, "optB88-vdW": 0.75, "RPBE": 0.65, "range": "0.13 eV, 18% of their mean size (0.09 eV without RPBE)", "signs": "agree"}, "rates": {"about": "By transition-state theory, at kT/h over the highest in free energy of the top and the two sides, with no tunnelling, diffusion or count of equivalent paths. Where two fragments meet, a constant is per site, and is to be multiplied by both coverages. The adsorbate's atoms vibrate harmonically on a rigid slab, with imaginary modes and those under 50 cm⁻¹ raised to that, which understates the entropy of what is loosely bound. They leave out the layer's own vibrations and the entropy of its arrangements. The products apart have no energy here, so no rise to them is counted.", "°C": [200, 300, 400], "forward": {"rev-vdW-DF2_zero_point_change_to_the_top_eV": -0.01, "rev-vdW-DF2_prefactor_over_the_top_at_300_°C_per_s": "8.1e+12", "log10_rate_constant_per_s": {"rev-vdW-DF2": [9.5, 10.1, 10.5], "r²SCAN+rVV10": [8.2, 9.1, 9.7], "optB88-vdW": [9.7, 10.3, 10.7], "RPBE": [10.1, 10.6, 11.0], "range": [1.9, 1.5, 1.3], "range_without_RPBE": [1.5, 1.2, 1.0]}}, "from_the_gas": {"about": "Of an ideal gas that is trapped at every collision, and then either leaves or takes this step, on 15 sites a nm².", "collisions_per_site_and_s_at_10_Pa": [7000.0, 6400.0, 5900.0], "log10_chance_per_collision": {"rev-vdW-DF2": [0.0, 0.0, 0.0], "r²SCAN+rVV10": [0.0, 0.0, 0.0], "optB88-vdW": [0.0, 0.0, 0.0], "RPBE": [0.0, -0.1, -0.2], "range": [0.0, 0.1, 0.2], "range_without_RPBE": [0.0, 0.0, 0.0]}}}, "in_rev-vdW-DF2": {"apart": {"AlCl3*": "Al to 1 Al; Cl to 1 Al"}, "along_the_path": {"before": {"eV_against_the_top_on_the_structures_mesh": -0.33, "parting_Al1–Cl2_Å": 2.36, "bonded": "Al to 1 Al; Cl to 1 Al"}, "top": {"eV_against_the_top_on_the_structures_mesh": 0.0, "parting_Al1–Cl2_Å": 3.35, "bonded": "Al to 1 Al; Cl to 1 Al"}, "after": {"eV_against_the_top_on_the_structures_mesh": -0.28, "parting_Al1–Cl2_Å": 4.48, "bonded": "Al to 3 Al; Cl to 1 Al (×2)"}}, "at_the_top": {"bonds_to_the_slab_Å": {"Al1–Al(l)": [2.5], "Cl2–Al(l)": [2.17]}, "own_bonds_Å": {"Al1–Cl3": 2.11, "Al1–Cl4": 2.15}, "bader_charge_e": "not given, as its basins were doubtful", "work_function_eV": {"the_layer_alone": 4.3, "with_it": 5.32}, "wavenumbers_cm-1": "54i 21 31 47 73 76 93 101 208 289 445 532", "structure_Å": "Al1 0.00 0.00 5.12; Cl2 1.15 3.15 5.28; Cl3 -1.07 -0.05 6.94; Cl4 1.83 -1.12 5.11; Al(l) -0.64 1.13 2.98; Al(l) 1.16 3.55 3.15"}}, "notes": ["The clean face's top is no saddle."], "doubts": ["Some of these results are doubtful; see the notes after them."], "notes_on_the_results": {"doubts": ["The layer itself may not last. In rev-vdW-DF2 a structure of it in which a copy rose out of contact with the slab lay 0.46 eV lower, and was set aside."]}, "run_times": ["a search for a fragment's layers with the learned potential PET-MAD (108 atoms): 731 s on 16 vCPUs (AMD EPYC).", "anneals by molecular dynamics, and relaxations with a learned potential, and not DFT (100 atoms): 118 s on one shared H100.", "relaxations with a learned potential, and not DFT (100 atoms): 1 s on one shared H100.", "rev-vdW-DF2 relaxation of a slab in our DFT code, 5 runs (100 atoms): 37 to 110 s each on 16 vCPUs (AMD EPYC, Intel Xeon).", "rev-vdW-DF2 single point on a slab in our DFT code, with a search for lower electronic states, 4 runs (100 to 104 atoms): 21 to 1,519 s each on 16 vCPUs (AMD EPYC, Intel Xeon).", "a search for a fragment's poses with the learned potential PET-MAD (104 atoms): 647 s on 16 vCPUs (Intel Xeon).", "a search for a step's saddles with the learned potential PET-MAD (104 atoms): 961 s on 16 vCPUs (Intel Xeon).", "rev-vdW-DF2 search for a saddle and its ends in our DFT code, with the learned potential PET-MAD choosing the steps (104 atoms): 967 s on 16 vCPUs (Intel Xeon).", "r²SCAN+rVV10 single point on a slab in our DFT code, with a search for lower electronic states, 2 runs (100 to 104 atoms): 143 to 263 s each on 16 vCPUs (AMD EPYC, Intel Xeon).", "optB88-vdW single point on a slab in our DFT code, with a search for lower electronic states, 2 runs (100 to 104 atoms): 52 to 136 s each on 16 vCPUs (AMD EPYC, Intel Xeon).", "RPBE single point on a slab in our DFT code, with a search for lower electronic states, 2 runs (100 to 104 atoms): 59 to 122 s each on 16 vCPUs (Intel Xeon).", "rev-vdW-DF2 force constants of an adsorbate by finite differences in our DFT code (104 atoms): 837 s on 16 vCPUs (Intel Xeon)."]}